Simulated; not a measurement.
{"formula": "Ba2Pt5Si", "space_group": "I4mm", "property": "relaxed structure and formation energy", "method": {"name": "r²SCAN", "program": "our DFT code", "known_error": "On alloys and other crystals with few anions or none in our tests, it missed measured formation enthalpies by 0.05 eV per atom and volumes by 1.5% on average. Its competing phases and elements may have used any of our builds. Put on one zero, their energies agreed within 0.13 meV per atom in nine of ten, but about one magnetic run in fifty ended in another state."}, "notes": ["A learned potential took the relaxation's first steps, and DFT finished it. No distortion of lower symmetry was looked for, except any that an order of spins or orbitals brings, so the crystal may be unstable against one.", "The values with spin–orbit coupling rest on a further run, with no atom moved. All the others leave it out. In our tests on six compounds, our DFT code and VASP differed by 0.01 eV per atom on average in the coupling's effect on the formation energy.", "The hull is built from a list of measured and predicted phases of these elements, in the same method. Most of those were relaxed by a learned potential and then loosely by DFT, which in a few left the potential's cell as it was.", "In our tests the cohesive energies of 22 transition metals missed by 0.4 eV per atom on average, and a compound carries its elements' errors in proportion.", "The states at the Fermi level are averaged over about 0.1 eV.", "A label such as Pt1 counts that element's sites, in the structure's order.", "The formation energy is relative to bcc Ba, fcc Pt and diamond Si.", "Our list of phases has no other structure of this formula, so none was compared."], "structure": {"cell": {"a": 5.848, "c": 10.649}, "sites": [["Ba", "4b", 0, 0.5, 0], ["Pt", "2a", 0, 0, 0.0639], ["Pt", "8c", 0.2361, 0.2361, 0.2525], ["Si", "2a", 0, 0, 0.8375]], "relaxed_in": "r²SCAN", "before_relaxation": {"source": "a calculated one from the Alexandria database", "space_group": "I4mm", "cell": {"a": 5.926, "c": 10.656}, "sites": [["Ba", "4b", 0, 0.5, 0], ["Pt", "2a", 0, 0, 0.0642], ["Pt", "8c", 0.2357, 0.2357, 0.2531], ["Si", "2a", 0, 0, 0.8362]]}}, "values": {"formation_energy_eV_per_atom": -0.801, "energy_above_hull_meV_per_atom": 99, "cohesive_energy_eV_per_atom": 5.44, "band_gap_eV": 0.0, "states_at_fermi_level_per_eV_per_atom": 0.33, "unenhanced_sommerfeld_coefficient_mJ_per_K2_per_mol_of_atoms": 0.78, "density_g_per_cm3": 11.66, "volume_Å3_per_atom": 22.76, "magnetic_order": "none", "formation_energy_with_spin_orbit_eV_per_atom": -0.748, "band_gap_with_spin_orbit_eV": 0.0, "states_at_fermi_level_with_spin_orbit_per_eV_per_atom": 0.35, "dimensions_of_bonding": 3, "is_polar": true, "nearest_neighbours_Å": {"Pt–Si": 2.36, "Ba–Pt": 3.0}, "neighbours": {"Ba": "10 Pt (2 at 3.00, 4 at 3.35 and 4 at 3.39 Å) and 2 Si at 3.40 Å", "Pt1": "1 Si at 2.41 Å, 4 Pt at 2.80 Å and 4 Ba at 3.00 Å", "Pt2": "1 Si at 2.36 Å, 5 Pt (2 at 2.76, 1 at 2.80 and 2 at 3.09 Å) and 4 Ba (2 at 3.35 and 2 at 3.39 Å)", "Si": "5 Pt (4 at 2.36 and 1 at 2.41 Å) and 4 Ba at 3.40 Å"}, "lowest_mixture_of_other_formulas": [{"formula": "Ba2Pt4Si", "space_group": "I-4m2", "share_of_atoms": 0.438, "formation_energy_eV_per_atom": -0.989, "structure_is_from": "our own calculations"}, {"formula": "BaPt2", "space_group": "Fd-3m", "share_of_atoms": 0.375, "formation_energy_eV_per_atom": -0.863, "structure_is_from": "the Materials Project"}, {"formula": "Pt2Si", "space_group": "I4/mmm", "share_of_atoms": 0.188, "formation_energy_eV_per_atom": -0.769, "structure_is_from": "the Materials Project"}], "energy_above_that_mixture_meV_per_atom": 99}, "notes_on_the_results": {"notes": ["No lower state came from starting with parallel spins."]}, "run_times": {"relaxation_and_ground_state": ["The learned potential PET-MAD, first guess at the structure, which DFT may not use (8 atoms): 15 s on 4 vCPUs (AMD EPYC).", "Our DFT code, r²SCAN single point, 5 runs (8 atoms): from 8 s (200 k-points, light settings) to 20 s (600 k-points) on 4 vCPUs (AMD EPYC), summing to 70 s.", "Our DFT code, r²SCAN relaxation (8 atoms, 200 k-points, 4 steps): 16 s on 4 vCPUs (AMD EPYC).", "Our DFT code, r²SCAN single point with band energies (8 atoms, 245 k-points, bands at 114 k-points): 33 s on 4 vCPUs (AMD EPYC).", "Our DFT code, r²SCAN single point with density of states (8 atoms, 5×5×5 k-mesh, 10×10×10 k-mesh for the density of states): 22 s on 4 vCPUs (AMD EPYC).", "Our DFT code, r²SCAN+SOC single point with density of states (8 atoms, 5×5×5 k-mesh, 10×10×10 k-mesh for the density of states): 22 s on 16 vCPUs (AMD EPYC).", "Together these used 16 vCPU-minutes."]}}